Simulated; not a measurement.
{"formula": "Ba7Zr(BO3)6", "space_group": "R-3", "property": "lattice thermal conductivity", "of": {"temperature_K": 600}, "method": {"name": "the phonons' Boltzmann equation with three-phonon, four-phonon and isotope scattering, and wave-like tunnelling between branches, on forces from r²SCAN", "program": "The DFT code, phono3py 4.13 and FourPhonon 1.3, with our own scripts for the force constants", "known_error": "In our tests near 300 K, some in PBEsol, crystals that were too anharmonic for this method or had imaginary modes came out at 0.3 to 4 times the measured value."}, "notes": ["The crystal is taken as perfectly ordered, and any mixing of its elements on one kind of site, as in a solid solution, would usually lower the conductivity, and greatly if their masses differ widely.", "An element's sites are numbered in the order in which the structure lists them.", "Wavevectors q are in the reciprocal axes of the conventional cell.", "The remaining notes are on the crystal's structure and ground state.", "The gap in r²SCAN is typically 20 to 30% too narrow, by our tests."], "caution": "Some of these results are doubtful; see the notes after them.", "values": {"conductivity_W_per_m_K": null}, "structure": {"cell": {"a": 13.146, "c": 9.697}, "sites": [["Ba", "3a", 0, 0, 0], ["Ba", "18f", 0.0396, 0.4667, 0.309], ["Zr", "3b", 0, 0, 0.5], ["B", "18f", 0.0583, 0.1952, 0.248], ["O", "18f", -0.0032, 0.7459, 0.7961], ["O", "18f", 0.0382, 0.1495, 0.3839], ["O", "18f", 0.0443, 0.8656, 0.1677]], "relaxed_in": "r²SCAN", "starting_structure": "a guess, made by putting other elements into another crystal's structure, and relaxing or resizing it with learned potentials"}, "ground_state": {"method": "r²SCAN", "program": "dft", "energy_above_hull_meV_per_atom": 0, "magnetic_order": "none"}, "notes_on_the_results": {"notes": ["The conductivity isn't settled, since at 600 K the calculated widths of its phonons are on average 8.4% of their frequencies, and we trust this perturbation theory only up to 8%. Without four-phonon scattering, whose calculated rates are unsure once they are so high, the mean width would be 5.5%. The fitted force constants give no imaginary phonon.", "The solution itself came to 0.76 W/(m K), as a mean over directions. That and the figures below may be far off, and count as no values. In our tests, crystals that were too anharmonic mostly came out at 0.4 to 0.9 times their measured conductivities, but CuI at 4 times. The force constants were fitted to the forces in 48 randomly displaced supercells, with Born charges found by perturbation theory with r²SCAN.", "By direction, the solution came to 0.71 W/(m K) in the plane of a and b, and 0.86 along c.", "The heat capacity is 2.39 MJ/(m³ K). In displacements as large as classical thermal motion's, the cubic forces are 20% of the harmonic ones. The strongest bonds set that figure, which says little of a loosely held atom. Over all the modes, most of which carry little heat, the phonons' widths are on average 8.4% of their frequencies, and would be 5.5% without four-phonon scattering. Four-phonon collisions make 26% of the scattering of those that carry the heat.", "Half of the heat is carried by phonons below 36 cm⁻¹, and nine tenths below 212, in a spectrum that reaches 1347 and whose widest gap runs from 944 to 1130. Half is carried by free paths of over 4.9 nm, in modes that hold 0.51% of the heat capacity. Half is carried by phonons that are faster than 2.0 km/s, and half by those that live longer than 2.8 ps. These medians follow whichever modes still carry the heat, so more scattering can raise them.", "By frequency, in steps of 50 cm⁻¹ from zero, the shares of the heat are 68, 16, 4, 2, 2, 3 and 3%, with 3% above 350. By branch, counted from the lowest at each wavevector, the first 6 carry 30, 29, 9, 2, 1 and 1%, and the other 90 together 28%.", "These are the 8 modes with the largest shares of the heat on this mesh of 135 wavevectors, each with its number of equivalent wavevectors, its frequency, speed and lifetime, and their joint share: branch 1 at q = (1/3, 0, 0), ×6, 23 cm⁻¹, 2.3 km/s, 5.8 ps, 7.6%; branch 2 at q = (0, 1/3, 1/5), ×6, 28 cm⁻¹, 2.1 km/s, 8.6 ps, 7.6%; branch 2 at q = (1/3, 0, 0), ×6, 24 cm⁻¹, 2.4 km/s, 5.0 ps, 6.9%; branch 1 at q = (1/3, 0, 1/5), ×6, 27 cm⁻¹, 2.1 km/s, 5.7 ps, 5.0%; branch 1 at q = (0, 1/3, 1/5), ×6, 27 cm⁻¹, 2.0 km/s, 6.0 ps, 5.0%; branch 3 at q = (0, 0, 1/5), ×2, 33 cm⁻¹, 4.2 km/s, 3.7 ps, 3.8%; branch 1 at q = (0, 0, 1/5), ×2, 18 cm⁻¹, 2.4 km/s, 11 ps, 3.8%; branch 2 at q = (0, 0, 1/5), ×2, 18 cm⁻¹, 2.4 km/s, 11 ps, 3.8%. The modes nearest Γ also stand for the longer waves that the mesh misses, so their shares, and those of the lowest frequencies, depend on the mesh. The four-phonon rates are sampled at random, so the lifetime and share of a mode that is scattered mostly that way can be far off.", "It would be 15% higher without four-phonon scattering, the same with one isotope of each element, and the same by relaxation times. Tunnelling between modes gives 61% of it, or 0.46 W/(m K), which is left out of the shares of the heat above. Our own correction for the longest sound waves, which phono3py's mesh samples poorly, gives 8% of the conductivity. In grains of 100 nm, whose walls scatter every phonon, it is 0.73 W/(m K), or 96% as much. That includes 0.46 W/(m K) of tunnelling, which was calculated again with the walls' scattering added to the modes' widths. Of the heat in those grains, tunnelling aside, half is carried below 37 cm⁻¹ and nine tenths below 239, and the lowest three branches carry 65%. With tunnelling, the conductivity within such a grain is 0.69 W/(m K) along a, 0.69 along b and 0.83 along c. Tunnelling isn't calculated again for the mean values without four-phonon scattering and with one isotope of each element, but is held at 0.46 W/(m K).", "By the fitted force constants, the lowest optical mode at Γ is 56 cm⁻¹, moving the atoms mostly perpendicular to c, with 85% of its kinetic energy on Ba (85% on Ba2) and 14% on O; and the lowest mode of the waves that double the cell, at q = (1/2, 0, 1/2), is 42 cm⁻¹, with 74% of its kinetic energy on Ba (74% on Ba2) and 15% on O. A mode can be low because its atoms are heavy, so these shares needn't show which atom is held most loosely.", "At 600 K its phonons are strongly damped. Heat then also shifts their frequencies, which is left out, and can change the value by a third or more.", "A separate calculation of its harmonic spectrum, by frozen waves, found no imaginary mode at its own wavevectors."]}, "run_times": {"this_property": ["Drawing of randomly displaced supercells: 4 s on 4 vCPUs (AMD EPYC).", "r²SCAN single point, 52 runs: from 5 s (96 atoms, 2 k-points) to 33 s (160 atoms, 4 k-points) on 16 vCPUs (AMD EPYC), summing to 16 min.", "r²SCAN DFPT permittivity and Born charges with their ground state (32 atoms, 3×3×3 k-mesh, further k-points of its own for the field's response): 20 s on 16 vCPUs (AMD EPYC).", "phono3py and FourPhonon, phonon Boltzmann transport with three-phonon scattering and randomly sampled four-phonon processes, after a fit of force constants to given forces (32 atoms, 135 three-phonon q-points): 4.7 min on 16 vCPUs (Intel Xeon).", "Together these used 5.6 vCPU-hours."]}}